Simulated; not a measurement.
{"formula": "CuNiF4", "space_group": "Cmmm", "property": "effective masses", "method": {"name": "r²SCAN+U without spin–orbit coupling or phonons, as the bare bands' conductivity masses, averaged over each edge's carriers at 300 K", "program": "The DFT code and BoltzTraP2 26.3.1"}, "notes": ["A carrier's mass is the harmonic mean over directions.", "The distance to the next band is the least at one k-point, among the states within 0.1 eV of the edge.", "A density-of-states mass is that of one band with both spins which would hold as many carriers.", "The moments are held in their order, which a real crystal may have lost at 300 K. Another order, even of nearly the same energy, can halve or double a heavy mass.", "Values are capped at 50 mₑ. A heavier mass is only rough, and the interpolation's noise can make it far too light.", "These masses can depend strongly on the U, and with the same U two codes differed by a quarter in one of our tests. Real carriers in such a crystal may hop as small polarons, which are left out.", "Coordinates of k are in the reciprocal axes of the conventional cell.", "The remaining notes are on the crystal's structure and ground state.", "r²SCAN+U can choose the wrong magnetic order, or give one to a crystal that really has none."], "caution": "Some of these results are doubtful; see the notes after them.", "structure": {"cell": {"a": 6.375, "b": 6.592, "c": 3.17}, "sites": [["Cu", "2a", 0, 0, 0], ["Ni", "2c", 0.5, 0, 0.5], ["F", "4g", 0.2981, 0, 0], ["F", "4j", 0, 0.2029, 0.5]], "relaxed_in": "r²SCAN+U (U = 2.4 eV on Ni)", "starting_structure": "a calculated one from the Open Quantum Materials Database"}, "values": {"electron_mass_mₑ": 2.2, "electron_masses_by_direction_mₑ": {"along a": 1.6, "along c": 2.6, "along b": 2.8}, "electron_density_of_states_mass_mₑ": 1.3, "effective_density_of_conduction_states_at_300_K_per_cm3": 3.9e+19, "conduction_bottom_at": "zone-boundary point k = (0, 1, 0)", "distance_to_the_next_conduction_band_of_its_spin_eV": "over 5", "distance_to_the_conduction_bottom_of_the_other_spin_eV": 2.61, "hole_mass_mₑ": 4.8, "hole_masses_by_direction_mₑ": {"along c": 2.0, "along b": 7.8, "along a": "over 50"}, "hole_density_of_states_mass_mₑ": 7.4, "effective_density_of_valence_states_at_300_K_per_cm3": 5.1e+20, "valence_top_at": "Γ", "distance_to_the_next_valence_band_of_its_spin_eV": 1.15, "distance_to_the_valence_top_of_the_other_spin_eV": 0.61}, "ground_state": {"method": "r²SCAN+U", "program": "dft", "energy_above_hull_meV_per_atom": 28, "magnetic_order": "ferrimagnetic"}, "notes_on_the_results": {"notes": ["Electrons, whose edge lies at the zone-boundary point k = (0, 1, 0): 1.59 mₑ along a, 2.56 along c and 2.77 along b, with a harmonic mean of 2.17. Their density-of-states mass, that of one band with both spins which would hold as many carriers as all their valleys do, is 1.35 mₑ. At the edge's own wavevector, the next band of its spin lies 7.02 eV higher. Among the states within 0.1 eV of the edge, that vertical distance falls to about 5.86 eV. The other spin's edge lies about 2.61 eV higher.", "The valence band comes within 0.02 eV of its top at the zone-boundary point k = (0, 1, 0) too.", "Holes, whose edge lies at Γ: 2.02 mₑ along c, 7.82 along b and 4000 along a, with a harmonic mean of 4.82. Their band comes within 0.02 eV of that edge at the zone-boundary point k = (0, 1, 0), where the gap counts as direct. Their density-of-states mass, that of one band with both spins which would hold as many carriers as all their valleys do, is 7.45 mₑ. At the edge's own wavevector, the next band of its spin lies 1.36 eV lower. Among the states within 0.1 eV of the edge, that vertical distance falls to about 1.15 eV. The other spin's edge lies about 0.61 eV lower.", "The gap of these bands, 0.44 eV, is well under HSE06's, 3.67, but HSE06 can overstate the gaps of such compounds, so either may be the nearer.", "The real crystal may be a metal, without these band edges.", "The remaining notes are on the crystal's structure and ground state.", "The crystal's relaxation began in space group P2/m with 6 atoms in the primitive cell, and ended within 0.03 Å of the higher symmetry of space group Cmmm.", "Another structure of this formula, one built by analogy with a form of LiCoF₄, in space group P2_1/c, lies 21 meV per atom below the crystal.", "The crystal has moments on Cu, which has no U, and in our tests on such compounds the gap in r²SCAN+U was typically a third of HSE06's."], "on_the_method": {"known_error": "We have no test on magnets or on bands as narrow as its holes', whose masses depend strongly on the functional and the U, and whose real carriers often hop as small polarons."}}, "run_times": {"this_property": ["r²SCAN+U single point with band energies, 5 runs (6 atoms, 560 k-points, spin-polarised): from 8 s (bands at 225 k-points) to 15 s (bands at 320 k-points) on 16 vCPUs (AMD EPYC), summing to 53 s.", "r²SCAN+U single point with band energies (6 atoms, 560 k-points, bands at 1 k-point, spin-polarised): 14 s on 4 vCPUs (AMD EPYC).", "BoltzTraP2, band interpolation and Boltzmann transport (6 atoms, 2 bands, 626 irreducible k-points): 14 s on 4 vCPUs (AMD EPYC).", "Together these used 16 vCPU-minutes."]}}